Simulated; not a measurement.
{"formula": "Ag5Se", "space_group": "Cmmm", "property": "Bader charges", "method": {"name": "r²SCAN, with Bader's analysis of the density", "program": "our DFT code", "known_error": "In our tests on over 100 crystals, our DFT code's and VASP's mean charges of an element differed by 0.01 e in the median, and by about 0.3 e at most, in perchlorates, where our DFT code's match a calculation with all the electrons."}, "notes": ["Sites are numbered by element in the order of the structure's list, and are given only where an element's atoms differ by 0.05 e or more.", "A Bader charge is not an oxidation state: in a salt it's usually smaller, and in an alloy it also counts how the atoms share the space.", "Our own script averages the atoms' charges, and gives any maximum of the density on a bond between two like atoms of a non-metal or metalloid to those atoms.", "Electrons between the atoms, as in an electride, count as an atom's unless the density has a maximum there."], "structure": {"cell": {"a": 4.136, "b": 12.846, "c": 4.085}, "sites": [["Ag", "2a", 0, 0, 0], ["Ag", "4i", 0, 0.3279, 0], ["Ag", "4j", 0, 0.1699, 0.5], ["Se", "2c", 0.5, 0, 0.5]], "relaxed_in": "r²SCAN", "starting_structure": "a calculated one from the Alexandria database"}, "values": {"mean_charges_e": {"Ag": 0.12, "Se": -0.58}, "charges_of_unlike_sites_e": {"Ag1": 0.22, "Ag2": 0.09, "Ag3": 0.09}, "mean_basin_volumes_Å3": {"Ag": 17.4, "Se": 21.6}}, "ground_state": {"method": "r²SCAN", "program": "our DFT code", "energy_above_hull_meV_per_atom": 46, "magnetic_order": "none"}, "run_times": {"this_property": ["Our DFT code, r²SCAN single point with Bader charges (6 atoms, 768 k-points): 18 s on 4 vCPUs (AMD EPYC)."]}}